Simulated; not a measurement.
{"formula": "LaYGeCl2", "space_group": "P3m1", "property": "orbital make-up of the electronic states", "method": {"name": "r²SCAN+rVV10, with Löwdin's projections of the states", "program": "our DFT code", "known_error": "In our tests on 61 crystals, our DFT code and VASP agreed within 0.05 eV on a centre and 1 point on a share nine times in ten, but another choice of orbitals often changes a share by 10 to 60% of itself, and typically moves a centre by 0.1 eV, or by 0.3 for an early metal's d and 0.7 for a metal's p."}, "notes": ["Our DFT code projects the states on free atoms' orbitals, made orthogonal by Löwdin's method, and our own script averages over energy, so counts and shares are approximate.", "A shell's centre is the mean energy of the middle 80% of its filled states, over all its element's atoms, and its marks are the means around their 10% and 90% points. Its count includes its share of the bonds, so a formally empty shell has one too.", "Energies are from the valence-band top, and states are counted down to −12 eV, or −17 for La 5d, Y 4d, Ge 4s, Ge 4p and Cl 3p. A shell may have gaps between its marks, so its centre is a mean and needn't be a level. Weight in a distant band can pull a mark far out, and the centre too.", "The shares of the highest filled and the lowest empty state are means over any states that are degenerate with them. Those within 0.3 eV can differ, since a flatter band nearby can outweigh that state.", "The rest of the states lies in shells that aren't named, such as most elements' outer s, or in no orbital, as between the atoms. Most metals' empty p shells aren't projected on, so their neighbours' counts and shares take in part of that weight.", "The d shells of La and Y are wide enough to take in part of the neighbours' states, so their weight in the filled states can be too high.", "The f shell of La is empty in the free atom, so its count is mixed in from other states, and its weight in the filled states depends much on the projection."], "caution": "The crystal's structure or ground state is in some doubt; see the notes after the results.", "values": {"filled_shells": {"La 5d": {"electrons_per_atom": 1.8, "centre_eV": -2.57, "lower_mark_eV": null, "upper_mark_eV": -0.4}, "La 4f": {"electrons_per_atom": 0.2, "centre_eV": -1.67, "lower_mark_eV": -5.1, "upper_mark_eV": -0.2}, "Y 4d": {"electrons_per_atom": 1.7, "centre_eV": -2.49, "lower_mark_eV": -6.7, "upper_mark_eV": -0.4}, "Ge 4s": {"electrons_per_atom": 1.4, "centre_eV": -7.34, "lower_mark_eV": -7.7, "upper_mark_eV": -6.3}, "Ge 4p": {"electrons_per_atom": 3.3, "centre_eV": -0.97, "lower_mark_eV": -2.2, "upper_mark_eV": -0.3}, "Cl 3p": {"electrons_per_atom": 5.4, "centre_eV": -4.92, "lower_mark_eV": -5.6, "upper_mark_eV": -4.3}}, "shares_within_0.3_eV_of_the_valence_band_top_percent": {"Ge 4p": 48, "Y 4d": 21, "La 5d": 20, "La 4f": 4, "Cl 3p": 4, "the rest": 2}, "shares_within_0.3_eV_of_the_conduction_band_bottom_percent": {"La 5d": 44, "Y 4d": 43, "Cl 3p": 5, "Ge 4p": 3, "La 4f": 2, "the rest": 3}, "shares_of_the_highest_filled_state_percent": {"Ge 4p": 48, "La 5d": 20, "Y 4d": 18, "Cl 3p": 7, "La 4f": 7, "the rest": 1}, "shares_of_the_lowest_empty_state_percent": {"La 5d": 46, "Y 4d": 45, "Cl 3p": 4, "Ge 4p": 1, "the rest": 3}}, "structure": {"cell": {"a": 4.235, "c": 9.03}, "sites": [["La", "1a", 0, 0, 0], ["Y", "1b", "1/3", "2/3", 0.3674], ["Ge", "1c", "2/3", "1/3", 0.1917], ["Cl", "1a", 0, 0, 0.5276], ["Cl", "1b", "1/3", "2/3", 0.8193]], "relaxed_in": "r²SCAN+rVV10", "starting_structure": "a calculated one from the Open Quantum Materials Database"}, "ground_state": {"method": "r²SCAN+rVV10", "program": "our DFT code", "energy_above_hull_meV_per_atom": 49, "magnetic_order": "none"}, "notes_on_the_results": {"notes": ["Part of La 5d lies far down, among the s bands, which pull its lower mark down to −7.2 eV, so that isn't given as a value.", "The remaining notes are on the crystal's structure and ground state.", "In r²SCAN+rVV10, a gap as narrow as this crystal's is often half the real one, or less."]}, "run_times": {"this_property": ["Our DFT code, r²SCAN+rVV10 single point with density of states (5 atoms, 256 k-points, 1,350-point k-mesh for the density of states): 16 s on 16 vCPUs (Intel Xeon)."]}}